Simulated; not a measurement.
{"formula": "LaZn3As3", "space_group": "Pnma", "property": "elastic stiffness", "method": {"name": "r²SCAN, from the stresses under strains of about 1% with the atoms relaxed, at 0 K", "program": "dft", "known_error": "In our tests of r²SCAN on semiconductors and insulators without moments, the bulk modulus was typically 6% from the measured one (167 crystals), and the shear modulus 4%, mostly too high (57). The strained cells have tetrahedra with Blöchl's correction."}, "notes": ["The constants are the independent ones, in Voigt's notation, with x along a and y in the plane of a and b.", "The first three moduli are a polycrystal's, as Hill's means of Reuss's and Voigt's bounds, and they give the sound speeds and the Debye temperature. The hydrostatic bulk modulus is a single crystal's, in the limit of zero pressure. The minimum conductivity is Cahill's estimate of what vibrations alone would carry in the same solid fully disordered, at high temperature, and isn't the crystal's.", "An elastically stable crystal can still have unstable vibrations."], "caution": "The crystal's structure or ground state is in some doubt; see the notes after the results.", "values": {"bulk_modulus_GPa": 70.2, "shear_modulus_GPa": 39.9, "young_modulus_GPa": 101, "poisson_ratio": 0.26, "elastically_stable": true, "elastic_constants_GPa": {"C11": 128, "C12": 32.5, "C13": 40.2, "C22": 162, "C23": 48.0, "C33": 108, "C44": 47.4, "C55": 33.1, "C66": 32.0}, "density_g_per_cm3": 6.22, "hydrostatic_bulk_modulus_GPa": 69.5, "bulk_modulus_bounds_GPa": [69.5, 71.0], "shear_modulus_bounds_GPa": [38.8, 40.9], "universal_anisotropy_index": 0.29, "bulk_over_shear_modulus": 1.76, "young_moduli_along_x_y_z_GPa": [111, 138, 85.9], "linear_compressibilities_along_x_y_z_per_TPa": [5.11, 3.42, 5.85], "longitudinal_sound_speed_km_per_s": 4.46, "transverse_sound_speed_km_per_s": 2.53, "mean_sound_speed_km_per_s": 2.82, "debye_temperature_K": 302, "minimum_lattice_thermal_conductivity_W_per_m_K": 0.69}, "structure": {"cell": {"a": 12.613, "b": 4.1, "c": 11.563}, "sites": [["La", "4c", 0.1622, 0.25, 0.0602], ["Zn", "4c", 0.0511, 0.25, 0.7655], ["Zn", "4c", 0.2211, 0.25, 0.3485], ["Zn", "4c", 0.4339, 0.25, 0.9643], ["As", "4c", 0.138, 0.25, 0.5664], ["As", "4c", 0.3543, 0.25, 0.7634], ["As", "4c", 0.4139, 0.25, 0.382]], "relaxed_in": "r²SCAN", "starting_structure": "a measured one from the Crystallography Open Database"}, "ground_state": {"method": "r²SCAN", "program": "dft", "energy_above_hull_meV_per_atom": 0, "magnetic_order": "none"}, "notes_on_the_results": {"notes": ["The remaining notes are on the crystal's structure and ground state.", "In r²SCAN, a gap as narrow as this crystal's is often half the real one, or less."]}, "run_times": {"this_property": ["r²SCAN relaxation in a fixed cell for the elastic constants, 6 runs (28 atoms, 480 k-points): from 2.1 min to 3.0 min (both of those: 5 steps) on 16 vCPUs (AMD EPYC), summing to 14 min."]}}